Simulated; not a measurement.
{"formula": "CsPbMnCl6", "space_group": "P1", "property": "magnetic ground state among collinear orders", "method": {"name": "r²SCAN+U+rVV10 (U = 1.7 eV on Mn)", "program": "dft", "known_error": "On oxides and halides with a U in our tests, it told rightly whether a magnet has a net moment or is an antiferromagnet in 158 of 184, missed measured ordered moments by 0.3 μB on average, and gave an order to 10 of 11 that really have none. Its competing phases and elements may have used any of our builds. Put on one zero, their energies agreed within 0.13 meV per atom in nine of ten, but about one magnetic run in fifty ended in another state."}, "notes": ["The moments are spins alone, and a site's is that within a sphere whose radius is about 0.4 of its atom's shortest bond.", "A label such as Cl1 counts that element's sites, in the structure's order.", "The values with spin–orbit coupling rest on a further run, with no atom moved and the spins started along c. All the others leave it out.", "In our tests on five chlorides and bromides, the gap in r²SCAN with a U was up to 1.5 eV too narrow.", "With a U, an order of the d orbitals can distort a crystal far more than it really does."], "caution": "Some of these results are doubtful; see the notes after them.", "structure": {"cell": {"a": 5.955, "b": 6.798, "c": 7.047, "alpha": 61.98, "beta": 87.97, "gamma": 88.52}, "sites": [["Cs", "1a", 0, 0, 0], ["Pb", "1a", 0.596, 0.3633, 0.3481], ["Mn", "1a", 0.6949, 0.6662, 0.6512], ["Cl", "1a", 0.448, 0.8457, 0.7661], ["Cl", "1a", 0.4869, 0.3455, 0.7998], ["Cl", "1a", 0.4955, 0.7923, 0.2889], ["Cl", "1a", 0.9101, 0.4983, 0.0195], ["Cl", "1a", 0.9198, 0.9781, 0.5039], ["Cl", "1a", 0.9512, 0.4873, 0.5163]], "relaxed_in": "r²SCAN+U+rVV10 (U = 1.7 eV on Mn)", "starting_structure": "a calculated one from the Alexandria database"}, "values": {"magnetic_order": "ferromagnetic", "kind_of_order_is_decided_in_this_method": false, "net_moment_μB_per_formula_unit": 4.0, "magnetisation_T": 0.19, "site_moments_μB": {"Mn": 3.72, "Cl1": -0.04, "Cl5": -0.04, "Cl2": -0.04, "Cl6": -0.03, "Cl3": 0.05, "Cl4": 0.04}, "with_spin_orbit": {"sizes_of_spin_moments_μB": {"Mn": 3.72}, "net_spin_moment_μB_per_formula_unit": 4.0}, "without_it_on_the_same_k_points": {"sizes_of_spin_moments_μB": {"Mn": 3.72}, "net_spin_moment_μB_per_formula_unit": 4.0}, "list_of_orders": [{"order": "parallel spins", "energy_meV_per_magnetic_atom": 0}, {"order": "spins opposed in all of the Mn–Mn pairs at 5.96 Å, none at 6.80 Å and none at 7.05 Å", "energy_meV_per_magnetic_atom": 0.2}, {"order": "spins opposed in all of the Mn–Mn pairs at 5.96 Å, all at 6.80 Å and all at 7.05 Å", "energy_meV_per_magnetic_atom": 0.7}, {"order": "spins opposed in none of the Mn–Mn pairs at 5.96 Å, all at 6.80 Å and none at 7.05 Å", "energy_meV_per_magnetic_atom": 0.8}]}, "ground_state": {"method": "r²SCAN+U+rVV10", "program": "dft", "energy_above_hull_meV_per_atom": 46}, "notes_on_the_results": {"notes": ["By their coarse meshes of k-points, the list's energies can be several meV off.", "The lowest orders that were compared lie within 1 meV per magnetic atom of each other, so in this method the crystal would order only below about 10 K, if at all, unless other pairs of spins couple more strongly.", "The crystal's relaxation began in space group C2 with 9 atoms in the primitive cell, and didn't keep that symmetry.", "The magnetic order is undecided, since the lowest states are too close to rank with confidence. One of them has opposed spins and no net moment, and the values are for another.", "This is the lowest state found from 21 collinear starts. The list's distances and energies, per Mn, are from rougher runs with fewer k-points, on one structure close to the final one. In the rougher runs, an opposed order at +0.7 meV per Mn has a gap in r²SCAN+U+rVV10 that is 0.30 eV wider than parallel spins'. The list leaves out further states, from +0.9 up.", "Parallel spins gain 443 meV per Mn by a distortion that changes the crystal's symmetry, to which an opposed order led.", "The electrons with a U may settle in several states, and this is the lowest that a search found in this cell. The orbitals with a U have less symmetry than the starting structure, and the atoms were free to follow."]}}